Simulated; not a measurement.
{"formula": "RhAl", "space_group": "Pm-3m", "property": "the formation energy and the cohesive energy", "method": {"name": "the RPA on formation and cohesion, starting from the crystal as relaxed in r²SCAN", "program": "VASP 6.6.1", "as_run": ["VASP calculated the energy by the RPA, with exact exchange, on r²SCAN's orbitals, for the structure that r²SCAN relaxed, and moved no atom."], "by_quantity": ["formation energy, cohesive energy: RPA"], "in_general": "Exact exchange plus correlation in the random-phase approximation (RPA), on r²SCAN's orbitals, for the relaxed crystal, its elements and most free atoms, without vibrations. It takes metals and magnets. In our tests it missed 41 measured formation enthalpies by 0.05 eV per atom on average, and r²SCAN by 0.07. Twelve light insulators' cohesive energies were 0.1 to 0.4 eV per atom below the measurements in Goldzak et al. (2022). VASP gives the exchange and correlation energies. In a second check, our DFT code repeats them for the crystal and most elements, but no free atom. Our own scripts combine and extrapolate runs with several cutoffs, k-meshes, boxes and frozen cores.", "caveats": ["The error is judged from the changes with the k-mesh and from tests against a second program. The cohesive energy's error also has an allowance for the free atoms, which is largest, and partly a guess, for an open d shell. Both errors leave out the RPA's own error.", "The RPA's orbitals, r²SCAN's and not PBEsol's, were chosen here partly because they matched measured energies and volumes slightly better, in tests that may have included this crystal."]}, "notes": ["VASP calculated the energy by the RPA, with exact exchange, on r²SCAN's orbitals, for the structure that r²SCAN relaxed, and moved no atom.", "The exact exchange has a correction for the frozen outer core of Al, from separate runs with and without those shells in the valence.", "The error is judged from the changes with the k-mesh and from tests against a second program. The cohesive energy's error also has an allowance for the free atoms, which is largest, and partly a guess, for an open d shell. Both errors leave out the RPA's own error. Between two forms of one formula the elements cancel, which usually leaves an error of 0.01 to 0.025 eV per atom. The calculations went as far as 216 k-points for RhAl, with reduced cutoffs on the finest mesh."], "structure": {"cell": {"a": 2.978}, "sites": [["Rh", "1a", 0, 0, 0], ["Al", "1b", 0.5, 0.5, 0.5]], "relaxed_in": "r²SCAN", "starting_structure": "a calculated one from the Materials Project"}, "values": {"formation_energy_by_the_RPA_in_eV_per_atom": -1.1, "cohesive_energy_by_the_RPA_in_eV_per_atom": 5.54}, "notes_on_the_results": {"notes": ["Formation energy by the RPA: −1.10 ± 0.03 eV per atom, from fcc Rh (space group Fm-3m) and fcc Al (space group Fm-3m), whose energies were found beforehand. Solid Rh and Al are as r²SCAN+rVV10 relaxed them.", "r²SCAN itself gives a formation energy of −1.166 eV per atom.", "Cohesive energy by the RPA: 5.54 ± 0.14 eV per atom, from free atoms, without zero-point motion. For comparison, it gives 5.7 ± 0.3 for fcc Rh and 3.22 for fcc Al, in eV per atom.", "r²SCAN itself gives a cohesive energy of 5.68 eV per atom."], "on_the_method": {"uncertainty_of_the_calculation": {"formation energy": "0.03 eV per atom", "cohesive energy": "0.14 eV per atom"}}}, "run_times": {"this_calculation": ["Choice of k-meshes: 1 s on 4 vCPUs (AMD EPYC).", "VASP, r²SCAN ground state (2 atoms, 24×24×24 k-mesh): 70 s on 16 vCPUs (AMD EPYC).", "VASP, RPA@r²SCAN total energy with its ground state (2 atoms, 4×4×4 k-mesh, 460 eV cutoff, all bands, 307 eV response cutoff): 2.6 min on 16 vCPUs (AMD EPYC).", "VASP, EXX@r²SCAN energy with its ground state, 2 runs (2 atoms, 4×4×4 k-mesh): 23 to 32 s each on 16 vCPUs (AMD EPYC).", "VASP, RPA@r²SCAN total energy at reduced cutoffs with its ground state, 3 runs (2 atoms, 380 eV cutoff, bands to 220 eV, 150 eV response cutoff): from 51 s (4×4×4 k-mesh) to 2.2 min (6×6×6 k-mesh) on 16 vCPUs (AMD EPYC), summing to 4.1 min.", "Together these used 2.4 vCPU-hours."]}}